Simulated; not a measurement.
{"formula": "Cs2NaBiF6", "space_group": "Fm-3m", "property": "Bader charges", "method": {"name": "r²SCAN, with Bader's analysis of the density", "program": "our DFT code", "known_error": "In our tests on over 100 crystals, our DFT code's and VASP's mean charges of an element differed by 0.01 e in the median, and by about 0.3 e at most, in perchlorates, where our DFT code's match a calculation with all the electrons."}, "notes": ["A Bader charge is not an oxidation state: in a salt it's usually smaller, and in an alloy it also counts how the atoms share the space.", "Our own script averages the atoms' charges, and gives any maximum of the density on a bond between two like atoms of a non-metal or metalloid to those atoms.", "The values leave out spin–orbit coupling.", "The remaining notes are on the crystal's structure and ground state.", "Without spin–orbit coupling, the gap in r²SCAN of a compound of Pb, Bi or Po can be far wider than the real one, as it is in PbTe and Bi₂Te₃.", "With spin–orbit coupling a gap in r²SCAN is usually too narrow, so it needn't be nearer the real one than the gap without."], "structure": {"cell": {"a": 9.154}, "sites": [["Cs", "8c", 0.25, 0.25, 0.25], ["Na", "4a", 0, 0, 0], ["Bi", "4b", 0.5, 0.5, 0.5], ["F", "24e", 0.2524, 0, 0]], "relaxed_in": "r²SCAN", "starting_structure": "a measured one from the Crystallography Open Database"}, "values": {"mean_charges_e": {"Cs": 0.91, "Na": 0.91, "Bi": 2.19, "F": -0.82}, "mean_basin_volumes_Å3": {"Cs": 33.6, "Na": 8.1, "Bi": 16.8, "F": 16.6}}, "ground_state": {"method": "r²SCAN", "program": "our DFT code", "energy_above_hull_meV_per_atom": 0, "magnetic_order": "none"}, "run_times": {"this_property": ["Our DFT code, r²SCAN single point with Bader charges (10 atoms, 6×6×6 k-mesh): 6 s on 4 vCPUs (AMD EPYC)."]}}